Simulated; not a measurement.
{"formula": "BaAg2SiTeSe3", "space_group": "P1", "property": "relaxed structure and formation energy", "method": {"name": "r²SCAN+rVV10", "program": "dft", "known_error": "On compounds with a large volume per atom in our tests, it missed measured formation enthalpies by 0.06 eV per atom and volumes by 1.7% on average. Its competing phases and elements may have used any of our builds. Put on one zero, their energies agreed within 0.13 meV per atom in nine of ten, but about one magnetic run in fifty ended in another state."}, "notes": ["A learned potential took the relaxation's first steps, and DFT finished it. No distortion of lower symmetry was looked for, except any that an order of spins or orbitals brings, so the crystal may be unstable against one.", "The values with spin–orbit coupling rest on a further run, with no atom moved. All the others leave it out.", "The hull is built from a list of measured and predicted phases of these elements, in the same method. Most of those were relaxed by a learned potential and then loosely by DFT, which in a few left the potential's cell as it was.", "In our tests the cohesive energies of 22 transition metals missed by 0.4 eV per atom on average, and a compound carries its elements' errors in proportion.", "A label such as Ag1 counts that element's sites, in the structure's order.", "Our list of phases has no other structure of this formula, so none was compared.", "r²SCAN+rVV10 puts Cu's and Ag's filled d levels too high, so such a compound's gap is typically 0.6 to 1.1 eV too narrow, and can close."], "caution": "Some of these results are doubtful; see the notes after them.", "values": {"formation_energy_eV_per_atom": -0.835, "energy_above_hull_meV_per_atom": 42, "cohesive_energy_eV_per_atom": 3.83, "band_gap_eV": 0.69, "gap_is_direct": true, "least_direct_gap_eV": 0.69, "density_g_per_cm3": 5.71, "volume_Å3_per_atom": 27.11, "magnetic_order": "none", "formation_energy_with_spin_orbit_eV_per_atom": -0.831, "band_gap_with_spin_orbit_eV": 0.69, "least_direct_gap_with_spin_orbit_eV": 0.69, "dimensions_of_bonding": 3, "is_polar": true, "nearest_neighbours_Å": {"Si–Se": 2.27, "Si–Te": 2.52, "Ag–Se": 2.58, "Ba–Se": 3.39}, "neighbours": {"Ag1": "3 Se (1 at 2.58, 1 at 2.94 and 1 at 3.00 Å), 1 Te at 2.70 Å and 1 Ag at 3.05 Å [AgSe₃Te, with angles of 92 to 164°]", "Ag2": "3 Se (2 at 2.64 and 1 at 2.85 Å), 1 Te at 3.02 Å and 1 Ag at 3.05 Å [AgSe₃Te, with angles of 89, 97, 120 and 174°; 1 more Te at 3.64 Å]", "Ba": "6 Se at 3.39 to 3.55 Å and 2 Te at 3.50 Å [BaSe₆Te₂ triangular dodecahedron]", "Si": "3 Se (1 at 2.27 and 2 at 2.28 Å) and 1 Te at 2.52 Å [SiSe₃Te tetrahedron, angles 104 to 112°]", "Te": "1 Si at 2.52 Å, 2 Ag at 2.70 and 3.02 Å and 2 Ba at 3.50 Å", "Se1": "1 Si at 2.27 Å, 2 Ag at 2.64 and 3.00 Å and 2 Ba at 3.39 Å", "Se2 and Se3": "1 Si at 2.28 Å, 2 Ag at 2.58 to 2.94 Å and 2 Ba at 3.39 to 3.55 Å"}, "shortest_distances_of_other_pairs_Å": {"Ag–Si": 3.78, "Ag–Ba": 3.88}, "lowest_mixture_of_other_formulas": [{"formula": "Ba2SiSe4", "space_group": "P2_1/m", "share_of_atoms": 0.438, "formation_energy_eV_per_atom": -1.718, "structure_is_from": "the Materials Project"}, {"formula": "Ag2Te", "space_group": "P2_1/c", "share_of_atoms": 0.375, "formation_energy_eV_per_atom": -0.081, "structure_is_from": "the Materials Project"}, {"formula": "SiSe2", "space_group": "P2_1/c", "share_of_atoms": 0.188, "formation_energy_eV_per_atom": -0.504, "structure_is_by_analogy": true}], "energy_above_that_mixture_meV_per_atom": 42}, "structure": {"cell": {"a": 6.486, "b": 6.527, "c": 6.603, "alpha": 112.45, "beta": 113.89, "gamma": 100.4}, "sites": [["Ag", "1a", 0, 0, 0], ["Ag", "1a", 0.3846, 0.3573, 0.0105], ["Ba", "1a", 0.1792, 0.6834, 0.4757], ["Si", "1a", 0.7183, 0.2119, 0.5235], ["Te", "1a", 0.3687, 0.8452, 0.1122], ["Se", "1a", 0.0603, 0.1792, 0.5204], ["Se", "1a", 0.6696, 0.544, 0.5099], ["Se", "1a", 0.7223, 0.2203, 0.874]], "relaxed_in": "r²SCAN+rVV10", "before_relaxation": {"source": "a calculated one from the Open Quantum Materials Database", "space_group": "P1", "cell": {"a": 6.614, "b": 6.619, "c": 6.696, "alpha": 112.08, "beta": 115.25, "gamma": 100.39}, "sites": [["Ag", "1a", 0, 0, 0], ["Ag", "1a", 0.3923, 0.364, 0.0129], ["Ba", "1a", 0.1919, 0.6775, 0.4938], ["Si", "1a", 0.7221, 0.2076, 0.5292], ["Te", "1a", 0.3599, 0.8402, 0.1242], ["Se", "1a", 0.0573, 0.1669, 0.5232], ["Se", "1a", 0.6774, 0.5375, 0.5098], ["Se", "1a", 0.7296, 0.2235, 0.8823]]}}, "notes_on_the_results": {"notes": ["With a gap as narrow as this crystal's, r²SCAN+rVV10 can put the wrong valley lowest, as it does in Ge.", "Through its 1 Te and 3 Se, each Ag shares edges with 4 Ba, and corners with 4 Ag (Ag–Se/Te–Ag 133 to 144°) and 4 Si. Through its 2 Te and 6 Se, Ba shares edges with 8 Ag and 2 Si, and corners with 8 Ba and 4 Si. Through its 1 Te and 3 Se, Si shares edges with 2 Ba, and corners with 8 Ag and 4 Ba.", "The formation energy is relative to fcc Ag, bcc Ba, diamond Si, trigonal Te and trigonal Se.", "The SiSe₂ in the mixture lies 15 meV per atom below a measured form, which is in space group Ibam (COD 2107125).", "No moments survive from a start with parallel spins.", "The band gap is direct, at the zone-boundary point k = (0.5, 0.5, −0.5). Here k is in the reciprocal axes of the conventional cell."]}, "run_times": {"relaxation_and_ground_state": ["The learned potential PET-MAD, first guess at the structure, which DFT may not use (8 atoms): 10 s on 4 vCPUs (Intel Xeon).", "r²SCAN+rVV10 single point, 3 runs (8 atoms): from 14 s (180 k-points) to 19 s (4×4×4 k-mesh, spin-polarised) on 16 vCPUs (AMD EPYC), summing to 48 s.", "r²SCAN+rVV10 single point (8 atoms, 4×4×4 k-mesh): 21 s on 4 vCPUs (AMD EPYC).", "r²SCAN+rVV10 relaxation (8 atoms, 96 k-points, 7 steps): 30 s on 16 vCPUs (AMD EPYC).", "r²SCAN+rVV10 single point with band energies, 3 runs (8 atoms, 5×5×5 k-mesh): from 12 s (bands at 24 k-points) to 28 s (bands at 322 k-points) on 16 vCPUs (AMD EPYC), summing to 53 s.", "r²SCAN+rVV10+SOC single point with band energies (8 atoms, 4×4×4 k-mesh, bands at 13 k-points): 34 s on 16 vCPUs (AMD EPYC).", "Together these used 46 vCPU-minutes."]}}